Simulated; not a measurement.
{"formula": "Ta4VMo3", "space_group": "Pmmm", "property": "Bader charges", "method": {"name": "r²SCAN, with Bader's analysis of the density", "program": "our DFT code", "known_error": "In our tests on over 100 crystals, our DFT code's and VASP's mean charges of an element differed by 0.01 e in the median, and by about 0.3 e at most, in perchlorates, where our DFT code's match a calculation with all the electrons."}, "notes": ["Sites are numbered by element in the order of the structure's list, and are given only where an element's atoms differ by 0.05 e or more.", "A Bader charge is not an oxidation state: in a salt it's usually smaller, and in an alloy it also counts how the atoms share the space.", "Our own script averages the atoms' charges, and gives any maximum of the density on a bond between two like atoms of a non-metal or metalloid to those atoms.", "Electrons between the atoms, as in an electride, count as an atom's unless the density has a maximum there.", "The values leave out spin–orbit coupling.", "The remaining notes are on the crystal's structure and ground state.", "A non-collinear magnetic order, of which none was calculated, may be lower.", "r²SCAN can give a metal moments that are too large, or that the real one lacks, and can choose the wrong order."], "structure": {"cell": {"a": 3.215, "b": 4.534, "c": 9.091}, "sites": [["Ta", "1a", 0, 0, 0], ["Ta", "1c", 0, 0, 0.5], ["Ta", "2r", 0, 0.5, 0.2514], ["V", "1f", 0.5, 0.5, 0], ["Mo", "1h", 0.5, 0.5, 0.5], ["Mo", "2s", 0.5, 0, 0.2455]], "relaxed_in": "r²SCAN", "starting_structure": "a calculated one from the Alexandria database"}, "values": {"mean_charges_e": {"Ta": 0.4, "V": 0.38, "Mo": -0.66}, "charges_of_unlike_sites_e": {"Ta1": 0.2, "Ta2": 0.58, "Ta3": 0.41, "Mo1": -0.6, "Mo2": -0.69}, "mean_basin_volumes_Å3": {"Ta": 16.4, "V": 12.7, "Mo": 18.1}}, "ground_state": {"method": "r²SCAN", "program": "our DFT code", "energy_above_hull_meV_per_atom": 29, "magnetic_order": "antiferromagnetic"}, "run_times": {"this_property": ["Our DFT code, r²SCAN single point with Bader charges (16 atoms, 320 k-points, spin-polarised): 65 s on 16 vCPUs (AMD EPYC)."]}}